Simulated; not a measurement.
{"formula": "RuSbAs", "space_group": "Pmn2_1", "property": "surface energy and band edges", "of": {"face": "(1 0 0)", "termination": "half a plane of RuSbAs, with RuSbAs at 1.56 Å beneath it as cut"}, "method": {"name": "r²SCAN on a slab, with HSE06 for the band edges that are marked so", "program": "dft", "known_error": "In our tests on ten faces, ionisation energies were on average 0.4 eV off in HSE06 and 0.8 in r²SCAN, and up to 1.1 and 1.7 too low (MgO), and seven faces' affinities 0.3 and 0.4 eV off on average, and up to 0.9 and 1.2; the surface energy is untested."}, "notes": ["The band edges given are the crystal's own.", "The surface stress is rough: in our test on one face of a metal, it went from 0.8 to 1.9 N/m with the mesh and the thickness.", "The cut leaves half of one plane on each side, and a face that ends in a whole plane can have very different values.", "The cut breaks 5.4 Ru–As (2.48 Å), 5.4 Ru–Sb (2.66 Å) and 5.4 Sb–Sb (3.11 Å) bonds per nm², besides 5.4 Ru–Ru (3.11 Å) contacts, for the two new faces together.", "The slab is bare and stoichiometric. A learned potential (PET-OMat) chose its cut and starting positions, from which r²SCAN relaxed it, with its middle held. A reconstruction may have been missed.", "The values leave out spin–orbit coupling."], "caution": "Some of these results are doubtful; see the notes after them.", "structure": {"cell": {"a": 3.114, "b": 6.466, "c": 5.705}, "sites": [["Ru", "2a", 0, 0.2333, 0], ["Sb", "2a", 0, 0.616, 0.1622], ["As", "2a", 0, 0.8903, 0.8082]], "relaxed_in": "r²SCAN", "starting_structure": "a calculated one from the Open Quantum Materials Database", "slab": {"atoms": 84, "thickness_A": 21.8, "surface_cell": {"a": 6.47, "b": 11.41, "gamma": 90.0}}}, "values": {"surface_energy_J_per_m2": 1.34, "ionisation_energy_eV": 4.54, "electron_affinity_eV": 4.36, "ionisation_energy_hse06_eV": 4.64, "electron_affinity_hse06_eV": 4.0, "work_function_eV": 4.59, "gap_at_face_eV": 0.0, "tensile_surface_stress_averaged_over_directions_N_per_m": 0.8, "outer_atoms_move_out_from_slab_middle_A": {"Ru": -0.12, "Sb": 0.07, "As": -0.12}}, "ground_state": {"method": "r²SCAN", "program": "dft", "energy_above_hull_meV_per_atom": 27, "magnetic_order": "none"}, "notes_on_the_results": {"notes": ["The face has states of its own at the Fermi level. Moments or a larger reconstruction could open a gap and lower the energy.", "The band edges in HSE06 rest on its gap for the crystal, of 0.64 eV. In our tests on eight semiconductors of Ru or Ir, HSE06's gaps were 0.3 eV wider than measured on average, and r²SCAN's were the nearer in six.", "HSE06 was run on a mesh that is coarse for a slab with no gap, so its band edges are less sure.", "Another cut of this face gives 1.38 J/m².", "The remaining notes are on the crystal's structure and ground state.", "In r²SCAN, a gap as narrow as this crystal's is often half the real one, or less."]}, "run_times": {"this_property": ["The learned potential PET-OMat, first guess at the structure, which DFT may not use (6 atoms): 10 s on 4 vCPUs (Intel Xeon).", "The learned potential PET-OMat, screening and relaxations of candidate slabs, 4 runs (at most 128 atoms): from 20 s (1 face) to 2.3 min (14 faces) on 16 vCPUs (Intel Xeon), summing to 4.0 min.", "r²SCAN relaxation in a fixed cell, 2 runs (12 atoms, 32 k-points, cell with vacuum): 37 s (5 steps) and 42 s (7 steps) on 4 vCPUs (Intel Xeon).", "r²SCAN relaxation in a fixed cell, 15 runs (cell with vacuum): from 19 s (18 atoms, 32 k-points, 6 steps) to 8.4 min (72 atoms, 36 k-points, 7 steps) on 16 vCPUs (Intel Xeon), summing to 36 min.", "r²SCAN single point, 22 runs: from 20 s (6 atoms, 1,890 k-points) to 9.6 min (84 atoms, 45 k-points, cell with vacuum) on 16 vCPUs, summing to 50 min.", "r²SCAN single point, 8 runs: from 15 s (12 atoms, 18 k-points, cell with vacuum) to 60 s (24 atoms, 21 k-points, cell with vacuum) on 4 vCPUs (Intel Xeon), summing to 4.0 min.", "r²SCAN single point with band energies, 3 runs (cell with vacuum): from 33 s (18 atoms, 45 k-points, bands at 37 k-points) to 4.3 min (42 atoms, 90 k-points, bands at 22 k-points) on 16 vCPUs (Intel Xeon), summing to 5.8 min.", "r²SCAN single point with band energies, 2 runs (6 atoms, bands at 1 k-point): 15 s (180 k-points) and 16 s (225 k-points) on 4 vCPUs (Intel Xeon).", "HSE06 single point with band energies, 2 runs (6 atoms, 180 k-points): 27 s (bands at 6 k-points) and 53 s (bands at 13 k-points) on 16 vCPUs (Intel Xeon).", "HSE06 single point, 6 runs (cell with vacuum): from 37 s (12 atoms, 18 k-points) to 20 min (60 atoms, 8 k-points) on 16 vCPUs, summing to 33 min.", "Together these used 35 vCPU-hours.", "These runs were for 6 cuts of its faces together."]}}